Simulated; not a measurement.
{"formula": "C5H5AgO4", "space_group": "C2/c", "property": "electric field gradients and quadrupole couplings", "method": {"name": "r²SCAN+rVV10", "program": "dft", "known_error": "In our tests on 74 crystals, 83 quadrupole couplings of various elements lay typically 10% from the measured ones, and within 25% four times in five, though small ones can be far off."}, "notes": ["The gradients are for atoms at rest. Vzz is the tensor's principal value of largest size. A coupling is the size of eQVzz/h, for the isotope's tabulated quadrupole moment Q (Stone, IAEA, INDC(NDS)-0833, 2021). A site's number counts its element's sites in the structure's order.", "Our tests had no ²H. Where water or a CH₃, NH₃ or NH₄ group turns, a measured coupling is an average, and can be far smaller.", "The remaining notes are on the crystal's structure and ground state.", "r²SCAN+rVV10 puts Cu's and Ag's filled d levels too high, so such a compound's gap is typically 0.6 to 1.1 eV too narrow, and can close."], "caution": "Some of these results are doubtful; see the notes after them.", "values": {"sites": {"Ag": {"Vzz_1e21_V_per_m2": -11.2, "asymmetry": 1.0}, "H1": {"Vzz_1e21_V_per_m2": 2.65, "asymmetry": 0.07, "isotope": "2H", "quadrupole_coupling_size_MHz": 0.183, "highest_NQR_line_MHz": 0.141}, "H2": {"Vzz_1e21_V_per_m2": 2.78, "asymmetry": 0.02, "isotope": "2H", "quadrupole_coupling_size_MHz": 0.192, "highest_NQR_line_MHz": 0.145}, "H3": {"Vzz_1e21_V_per_m2": 2.75, "asymmetry": 0.01, "isotope": "2H", "quadrupole_coupling_size_MHz": 0.19, "highest_NQR_line_MHz": 0.143}, "H4": {"Vzz_1e21_V_per_m2": 2.7, "asymmetry": 0.02, "isotope": "2H", "quadrupole_coupling_size_MHz": 0.186, "highest_NQR_line_MHz": 0.141}, "H5": {"Vzz_1e21_V_per_m2": 2.68, "asymmetry": 0.02, "isotope": "2H", "quadrupole_coupling_size_MHz": 0.185, "highest_NQR_line_MHz": 0.14}, "C1": {"Vzz_1e21_V_per_m2": 3.73, "asymmetry": 0.4}, "C2": {"Vzz_1e21_V_per_m2": 4.4, "asymmetry": 0.2}, "C3": {"Vzz_1e21_V_per_m2": 1.23, "asymmetry": 0.84}, "C4": {"Vzz_1e21_V_per_m2": -4.03, "asymmetry": 0.87}, "C5": {"Vzz_1e21_V_per_m2": 1.12, "asymmetry": 0.85}, "O1": {"Vzz_1e21_V_per_m2": 10.4, "asymmetry": 0.89, "Vzz_axis": "towards a neighbouring C", "isotope": "17O", "quadrupole_coupling_size_MHz": 6.45, "highest_NQR_line_MHz": 1.74}, "O2": {"Vzz_1e21_V_per_m2": -10.6, "asymmetry": 0.75, "Vzz_axis": "at 82° to its shortest bond (to C)", "isotope": "17O", "quadrupole_coupling_size_MHz": 6.59, "highest_NQR_line_MHz": 1.82}, "O3": {"Vzz_1e21_V_per_m2": 14.5, "asymmetry": 0.67, "Vzz_axis": "at 38° to its shortest bond (to C)", "isotope": "17O", "quadrupole_coupling_size_MHz": 8.98, "highest_NQR_line_MHz": 2.51}, "O4": {"Vzz_1e21_V_per_m2": -14.5, "asymmetry": 0.05, "Vzz_axis": "at 89° to its shortest bond (to C)", "isotope": "17O", "quadrupole_coupling_size_MHz": 8.95, "highest_NQR_line_MHz": 2.68}}}, "structure": {"cell": {"a": 23.092, "b": 5.409, "c": 9.851, "beta": 104.58}, "sites": [["Ag", "8f", 0.0186, 0.2044, 0.4427], ["H", "8f", 0.0821, 0.4076, 0.2383], ["H", "8f", 0.1651, 0.4587, 0.982], ["H", "8f", 0.1878, 0.39, 0.3436], ["H", "8f", 0.1946, 0.06, 0.9118], ["H", "8f", 0.2444, 0.2377, 0.8403], ["C", "8f", 0.065, 0.2557, 0.8433], ["C", "8f", 0.1038, 0.4169, 0.7744], ["C", "8f", 0.1667, 0.4443, 0.8728], ["C", "8f", 0.1622, 0.1384, 0.6954], ["C", "8f", 0.1976, 0.2103, 0.8399], ["O", "8f", 0.0361, 0.3662, 0.9186], ["O", "8f", 0.0667, 0.0276, 0.8245], ["O", "8f", 0.1137, 0.2879, 0.654], ["O", "8f", 0.1723, -0.0216, 0.6194]], "relaxed_in": "r²SCAN+rVV10", "starting_structure": "a measured one from the Crystallography Open Database"}, "ground_state": {"method": "r²SCAN+rVV10", "program": "dft", "energy_above_hull_meV_per_atom": 204, "magnetic_order": "none"}, "notes_on_the_results": {"notes": ["By Löwdin's projections, O2's p orbital along the axis of Vzz holds 1.79 electrons, and the two across it 1.52 each on average; O3's p orbital along the axis of Vzz holds 1.28 electrons, and the two across it 1.70 each on average; O4's p orbital along the axis of Vzz holds 1.81 electrons, and the two across it 1.48 each on average. These counts move charge from anions to cations, so they compare only between sites with like neighbours, and to about 0.03 electron. In our tests such counts followed large changes of a gradient, but not always those of about 10%.", "Where the asymmetry is near 1, Vzz's sign and axis say little.", "The remaining notes are on the crystal's structure and ground state.", "Its volume ends 7% smaller than in the measured structure from which it began. The calculation leaves out thermal and zero-point expansion."]}, "run_times": {"this_property": ["r²SCAN+rVV10 single point with electric field gradients (60 atoms, 80 k-points): 20 s on 16 vCPUs (AMD EPYC).", "r²SCAN+rVV10 single point (60 atoms, 80 k-points): 41 s on 16 vCPUs (Intel Xeon).", "Together these used 16 vCPU-minutes."]}}